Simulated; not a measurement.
{"formula": "Cu3Se2Cl", "space_group": "Cc", "property": "relaxed structure and formation energy", "method": {"name": "r²SCAN", "program": "dft", "known_error": "On compounds other than oxides and halides in our tests, it missed measured formation enthalpies by 0.06 eV per atom and volumes by 1.6% on average. Its competing phases and elements may have used any of our builds. Put on one zero, their energies agreed within 0.13 meV per atom in nine of ten, but about one magnetic run in fifty ended in another state."}, "notes": ["A learned potential took the relaxation's first steps, and DFT finished it. No distortion of lower symmetry was looked for, except any that an order of spins or orbitals brings, so the crystal may be unstable against one.", "The hull is built from a list of measured and predicted phases of these elements, in the same method. Most of those were relaxed by a learned potential and then loosely by DFT, which in a few left the potential's cell as it was.", "In our tests the cohesive energies of 22 transition metals missed by 0.4 eV per atom on average, and a compound carries its elements' errors in proportion.", "The states at the Fermi level are averaged over about 0.1 eV.", "A label such as Cu1 counts that element's sites, in the structure's order.", "The formation energy is relative to fcc Cu, trigonal Se and Cl₂ molecules.", "Our list of phases has no other structure of this formula, so none was compared.", "r²SCAN binds monovalent Cu in halides too weakly against divalent Cu and the metal, by 0.3 to 0.5 eV for each Cu atom in our tests against measurement. So it makes the real CuCl, CuBr and CuI unstable, and halides with less Cu too stable."], "values": {"formation_energy_eV_per_atom": -0.321, "energy_above_hull_meV_per_atom": 23, "cohesive_energy_eV_per_atom": 3.33, "band_gap_eV": 0.0, "states_at_fermi_level_per_eV_per_atom": 0.64, "unenhanced_sommerfeld_coefficient_mJ_per_K2_per_mol_of_atoms": 1.51, "density_g_per_cm3": 5.27, "volume_Å3_per_atom": 20.17, "magnetic_order": "none", "dimensions_of_bonding": 3, "is_polar": true, "nearest_neighbours_Å": {"Cu–Se": 2.31, "Cu–Cl": 2.38}, "neighbours": {"Cu1": "2 Se at 2.31 and 2.33 Å and 2 Cl at 2.38 and 2.41 Å [CuSe₂Cl₂ tetrahedron, angles 106 to 114°]", "Cu2": "3 Se (2 at 2.34 and 1 at 2.35 Å) and 1 Cl at 2.43 Å [CuSe₃Cl tetrahedron]", "Cu3": "3 Se (1 at 2.32, 1 at 2.33 and 1 at 2.34 Å) and 1 Cl at 2.43 Å [CuSe₃Cl tetrahedron, angles 107 to 114°]", "Se1": "4 Cu (1 at 2.31, 1 at 2.33 and 2 at 2.34 Å)", "Se2": "4 Cu at 2.32 to 2.35 Å", "Cl": "4 Cu (1 at 2.38, 1 at 2.41 and 2 at 2.43 Å)"}, "shortest_distances_of_other_pairs_Å": {"Cu–Cu": 3.72}, "lowest_mixture_of_other_formulas": [{"formula": "CuSe", "space_group": "P-3m1", "share_of_atoms": 0.5, "formation_energy_eV_per_atom": -0.203, "structure_is_from": "our own calculations"}, {"formula": "Cu3Cl4", "space_group": "I-42m", "share_of_atoms": 0.292, "formation_energy_eV_per_atom": -0.693, "structure_is_from": "OQMD"}, {"formula": "Cu3Se2", "space_group": "P-42_1m", "share_of_atoms": 0.208, "formation_energy_eV_per_atom": -0.191, "structure_is_from": "the Materials Project"}], "energy_above_that_mixture_meV_per_atom": 23}, "structure": {"cell": {"a": 6.715, "b": 11.581, "c": 6.615, "beta": 109.75}, "sites": [["Cu", "4a", 0, 0.0867, 0], ["Cu", "4a", 0.0078, 0.2557, 0.5025], ["Cu", "4a", 0.022, 0.411, 0.0082], ["Se", "4a", 0.1341, 0.421, 0.3813], ["Se", "4a", 0.1363, 0.2469, 0.8776], ["Cl", "4a", 0.1383, 0.0828, 0.3814]], "relaxed_in": "r²SCAN", "before_relaxation": {"source": "a calculated one from the Alexandria database", "space_group": "Cc", "cell": {"a": 6.786, "b": 11.733, "c": 6.684, "beta": 109.76}, "sites": [["Cu", "4a", 0, 0.088, 0], ["Cu", "4a", 0.0086, 0.2564, 0.5015], ["Cu", "4a", 0.0232, 0.4116, 0.0047], ["Se", "4a", 0.1345, 0.4206, 0.3781], ["Se", "4a", 0.137, 0.247, 0.8763], ["Cl", "4a", 0.1384, 0.0821, 0.3794]]}}, "notes_on_the_results": {"notes": ["Through its 2 Se and 2 Cl, Cu1 shares corners with 12 Cu (Cu–Se/Cl–Cu 106 to 113°). Through their 3 Se and 1 Cl, Cu2 and Cu3 each share corners with 12 Cu (Cu–Se/Cl–Cu 106 to 113°).", "The relaxed crystal is itself among the listed phases, one from Alexandria.", "No lower state came from starting with parallel or opposed spins."]}, "run_times": {"relaxation_and_ground_state": ["The learned potential PET-MAD, first guess at the structure, which DFT may not use (12 atoms): 12 s on 4 vCPUs (AMD EPYC).", "r²SCAN single point, 2 runs (12 atoms): 24 s (135 k-points, light settings) and 41 s (36 k-points, spin-polarised) on 4 vCPUs (Intel Xeon).", "r²SCAN single point, 10 runs (12 atoms): from 19 s (135 k-points, spin-polarised, light settings) to 37 s (448 k-points) on 16 vCPUs, summing to 4.5 min.", "r²SCAN relaxation (12 atoms, 180 k-points, 5 steps): 30 s on 16 vCPUs (Intel Xeon).", "r²SCAN single point with band energies (12 atoms, 192 k-points, bands at 285 k-points): 83 s on 16 vCPUs (Intel Xeon).", "Together these used 1.8 vCPU-hours."]}}